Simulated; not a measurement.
{"formula": "Ba2LaIrO6", "space_group": "R-3", "property": "orbital make-up of the electronic states", "method": {"name": "r²SCAN, with Löwdin's projections of the states", "program": "our DFT code", "known_error": "In our tests on 61 crystals, our DFT code and VASP agreed within 0.05 eV on a centre and 1 point on a share nine times in ten, but another choice of orbitals often changes a share by 10 to 60% of itself, and typically moves a centre by 0.1 eV, or by 0.3 for an early metal's d and 0.7 for a metal's p."}, "notes": ["Our DFT code projects the states on free atoms' orbitals, made orthogonal by Löwdin's method, and our own script averages over energy, so counts and shares are approximate.", "A shell's centre is the mean energy of the middle 80% of its filled states, over all its element's atoms, and its marks are the means around their 10% and 90% points. Its count includes its share of the bonds, so a formally empty shell has one too.", "What a shell has below the lowest energy that is counted, as in the 2s bands of N, O and F, is left out, so its count can be short.", "Energies are from the Fermi level, and states are counted down to −12 eV, or −17 for Ba 5p. A shell may have gaps between its marks, so its centre is a mean and needn't be a level. Weight in a distant band can pull a mark far out, and the centre too.", "Densities of states are of both spins, and are converged to about 5%, except beside narrow peaks and in dips. Those at the Fermi level are averaged over about 0.1 eV, so beside a steep edge they take in its tail.", "The rest of the states lies in shells that aren't named, such as most elements' outer s, or in no orbital, as between the atoms. Most metals' empty p shells aren't projected on, so their neighbours' counts and shares take in part of that weight.", "The empty d shell of Ba is projected on for the shares, and not for the counts.", "The d shells of Ba and La are wide enough to take in part of the neighbours' states, so their weight in the filled states and at the Fermi level can be too high.", "The f shell of La is empty in the free atom, so its count is mixed in from other states, and its weight in the filled states and at the Fermi level depends much on the projection.", "These states are calculated without spin–orbit coupling, which would split Ba 5p and Ir 5d.", "The remaining notes are on the crystal's structure and ground state.", "Without a U, r²SCAN can turn an insulating oxide or halide with moments into a metal.", "The magnetic orders were compared without spin–orbit coupling, which is strong on Ir, and can change which is lowest.", "r²SCAN can give a metal moments that are too large, or that the real one lacks, and can choose the wrong order."], "caution": "The crystal's structure or ground state is in some doubt; see the notes after the results.", "values": {"filled_shells": {"Ba 5p": {"electrons_per_atom": 5.9, "centre_eV": -12.55, "lower_mark_eV": -12.7, "upper_mark_eV": -12.1}, "La 5d": {"electrons_per_atom": 1.3, "centre_eV": -3.77, "lower_mark_eV": -6.5, "upper_mark_eV": -1.4}, "La 4f": {"electrons_per_atom": 0.3, "centre_eV": -2.94, "lower_mark_eV": -5.3, "upper_mark_eV": -1.2}, "Ir 5d": {"electrons_per_atom": 6.2, "centre_eV": -4.6, "lower_mark_eV": -6.5, "upper_mark_eV": -0.5}, "O 2p": {"electrons_per_atom": 4.9, "centre_eV": -3.44, "lower_mark_eV": -6.0, "upper_mark_eV": -1.8}}, "states_at_the_fermi_level_per_eV_per_atom": 0.28, "mean_states_per_eV_per_atom_in_ranges_from_the_fermi_level": {"−1.5 to 0 eV": 0.26, "−0.3 to 0 eV": 0.25, "0 to 0.3 eV": 0.4, "0 to 1.5 eV": 0.13}, "shares_at_the_fermi_level_percent": {"Ir 5d": 55, "O 2p": 33, "La 5d": 4, "Ba 5d": 4, "La 4f": 1, "the rest": 3}, "states_at_the_fermi_level_per_eV_per_atom_of_its_element": {"Ba 5d": 0.057, "La 5d": 0.12, "La 4f": 0.037, "Ir 5d": 1.54, "O 2p": 0.16}}, "structure": {"cell": {"a": 6.095, "c": 14.673}, "sites": [["Ba", "6c", 0, 0, 0.252], ["La", "3a", 0, 0, 0], ["Ir", "3b", 0, 0, 0.5], ["O", "18f", 0.0312, 0.476, 0.2432]], "relaxed_in": "r²SCAN", "starting_structure": "a calculated one from the Materials Project"}, "ground_state": {"method": "r²SCAN", "program": "our DFT code", "energy_above_hull_meV_per_atom": 0, "magnetic_order": "ferromagnetic"}, "notes_on_the_results": {"notes": ["Within 1.5 eV of the Fermi level the density of states, per eV and atom and averaged over about 0.1 eV, is highest (0.52) at +0.25 eV. It stays above half of that from −0.13 to +0.47 eV. Within 1.5 eV of the Fermi level it is lowest (0.000) at the upper end of that range.", "The remaining notes are on the crystal's structure and ground state.", "The Ir ions lie on a symmetry axis and, by a rough count from the net moment, may have their d level partly filled. Uniform strains that split it led to no clearly lower state, but no run started from a Jahn–Teller distortion that alternates from ion to ion. So r²SCAN could have missed a gap that needs such a distortion, or an order of the orbitals or charges.", "Spin–orbit coupling takes the ground state's density of states at the Fermi level from 0.28 to 0.19 per eV per atom.", "By the formula's charges, its Ir has four 5d electrons, and in an octahedron spin–orbit coupling usually leaves such an ion with no moment (J = 0). So the real crystal may well have no moments on Ir, and no order of them. In our tests K₂OsBr₆ and Ba₂YIrO₆ kept their moments even with the coupling, though both are really non-magnetic (Warzanowski et al., doi:10.1103/PhysRevB.108.125120, 2023; and Hammerath et al., arXiv:1707.06027, 2017)."]}, "run_times": {"this_property": ["Our DFT code, r²SCAN single point with density of states, 2 runs (10 atoms, 7×7×7 k-mesh, 13×13×13 k-mesh for the density of states, spin-polarised): 49 to 53 s each on 16 vCPUs (AMD EPYC).", "Of these, the runs added for the analysis of the shells (methods run: r²SCAN) used 14 vCPU-minutes.", "Of these, the runs added for the analysis of the Fermi level (methods run: r²SCAN) used 13 vCPU-minutes.", "A calculation may also rest on runs that weren't added for it."]}}